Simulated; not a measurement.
{"formula": "Sr2RhIr3Ge4", "space_group": "P-4m2", "property": "orbital make-up of the electronic states", "method": {"name": "r²SCAN, with Löwdin's projections of the states", "program": "our DFT code", "known_error": "In our tests on 61 crystals, our DFT code and VASP agreed within 0.05 eV on a centre and 1 point on a share nine times in ten, but another choice of orbitals often changes a share by 10 to 60% of itself, and typically moves a centre by 0.1 eV, or by 0.3 for an early metal's d and 0.7 for a metal's p."}, "notes": ["Our DFT code projects the states on free atoms' orbitals, made orthogonal by Löwdin's method, and our own script averages over energy, so counts and shares are approximate.", "A shell's centre is the mean energy of the middle 80% of its filled states, over all its element's atoms, and its marks are the means around their 10% and 90% points. Its count includes its share of the bonds, so a formally empty shell has one too.", "Energies are from the Fermi level, and states are counted down to −12 eV, or −17 for Ge 4s and Ge 4p. A shell may have gaps between its marks, so its centre is a mean and needn't be a level. Weight in a distant band can pull a mark far out, and the centre too.", "Densities of states are of both spins, and are converged to about 5%, except beside narrow peaks and in dips. Those at the Fermi level are averaged over about 0.1 eV, so beside a steep edge they take in its tail.", "The rest of the states lies in shells that aren't named, such as most elements' outer s, or in no orbital, as between the atoms. Most metals' empty p shells aren't projected on, so their neighbours' counts and shares take in part of that weight.", "The empty d shell of Sr is projected on for the shares, and not for the counts.", "The d shell of Sr is wide enough to take in part of the neighbours' states, so its weight at the Fermi level can be too high.", "These states are calculated without spin–orbit coupling, which would split Ir 5d."], "values": {"filled_shells": {"Rh 4d": {"electrons_per_atom": 8.5, "centre_eV": -2.8, "lower_mark_eV": -4.8, "upper_mark_eV": -1.4}, "Ir 5d": {"electrons_per_atom": 8.2, "centre_eV": -2.94, "lower_mark_eV": -5.1, "upper_mark_eV": -1.3}, "Ge 4s": {"electrons_per_atom": 1.5, "centre_eV": -9.3, "lower_mark_eV": -10.9, "upper_mark_eV": -3.9}, "Ge 4p": {"electrons_per_atom": 2.9, "centre_eV": -3.85, "lower_mark_eV": -6.2, "upper_mark_eV": -0.8}}, "states_at_the_fermi_level_per_eV_per_atom": 0.44, "mean_states_per_eV_per_atom_in_ranges_from_the_fermi_level": {"−1.5 to 0 eV": 0.44, "−0.3 to 0 eV": 0.42, "0 to 0.3 eV": 0.48, "0 to 1.5 eV": 0.49}, "shares_at_the_fermi_level_percent": {"Ir 5d": 33, "Ge 4p": 32, "Sr 4d": 16, "Rh 4d": 7, "Ge 4s": 4, "the rest": 7}, "states_at_the_fermi_level_per_eV_per_atom_of_its_element": {"Sr 4d": 0.35, "Rh 4d": 0.3, "Ir 5d": 0.49, "Ge 4s": 0.048, "Ge 4p": 0.36}}, "structure": {"cell": {"a": 4.294, "c": 10.189}, "sites": [["Sr", "2g", 0, 0.5, 0.2508], ["Rh", "1a", 0, 0, 0], ["Ir", "1b", 0.5, 0.5, 0], ["Ir", "2g", 0, 0.5, 0.6258], ["Ge", "1c", 0.5, 0.5, 0.5], ["Ge", "1d", 0, 0, 0.5], ["Ge", "2g", 0, 0.5, 0.8749]], "relaxed_in": "r²SCAN", "starting_structure": "a calculated one from the Alexandria database"}, "ground_state": {"method": "r²SCAN", "program": "our DFT code", "energy_above_hull_meV_per_atom": 62, "magnetic_order": "none"}, "notes_on_the_results": {"notes": ["Within 1.5 eV of the Fermi level the density of states, per eV and atom and averaged over about 0.1 eV, is highest (0.66) at the lower end of that range. Within 1.5 eV of the Fermi level it is lowest (0.38) at −0.40 eV."]}, "run_times": {"this_property": ["Our DFT code, r²SCAN single point with density of states, 2 runs (10 atoms, 256 k-points, 1,575-point k-mesh for the density of states): 30 to 33 s each on 16 vCPUs (AMD EPYC).", "Of these, the runs added for the analysis of the shells (methods run: r²SCAN) used 8.8 vCPU-minutes.", "Of these, the runs added for the analysis of the Fermi level (methods run: r²SCAN) used 8.0 vCPU-minutes.", "A calculation may also rest on runs that weren't added for it."]}}